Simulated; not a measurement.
{"formula": "MnFe3B4", "space_group": "Pm", "property": "vacancy", "of": {"defect": "Mn vacancy", "charge": 0}, "method": {"name": "r²SCAN supercell, relaxed in a fixed cell", "program": "dft", "known_error": "In 25 pure metals the vacancy's energy was 0.3 eV from the measured one on average and up to 1.1 eV off; no alloy or metallic compound was checked, and of magnetic compounds only two oxides, whose O vacancies were 0.3 and 0.9 eV too high."}, "notes": ["It is in a ferromagnetic supercell of 96 atoms that repeats every 9.8 Å.", "In the compound the chemical potential of Mn is at most its element's, and wherever it is lower, the vacancy costs less by as much.", "The remaining notes are on the crystal's structure and ground state.", "r²SCAN puts the magnetic metals Cr, Fe and Co too low in energy beside many of their compounds, so one that has been made can seem unstable, most of all where that element is among its competing phases.", "r²SCAN can give a metal moments that are too large, or that the real one lacks, and can choose the wrong order."], "caution": "The crystal's structure or ground state is in some doubt; see the notes after the results.", "values": {"formation_energy_with_its_atom_put_in_its_element_eV": 2.25, "the_same_with_no_atom_moved_eV": 2.44, "element_as": "antiferromagnetic δ-Mn (space group Im-3m, lower in r²SCAN than its usual form)", "change_of_net_moment_muB": -3.0}, "structure": {"cell": {"a": 4.094, "b": 2.929, "c": 5.502, "beta": 89.77}, "sites": [["Mn", "1a", 0, 0, 0], ["Fe", "1a", 0.2592, 0, 0.4972], ["Fe", "1b", 0.5006, 0.5, 0.8524], ["Fe", "1b", 0.7615, 0.5, 0.3536], ["B", "1a", 0.4957, 0, 0.142], ["B", "1a", 0.7672, 0, 0.6395], ["B", "1b", 0.2685, 0.5, 0.2123], ["B", "1b", 0.9941, 0.5, 0.7104]], "relaxed_in": "r²SCAN", "starting_structure": "a calculated one from the Open Quantum Materials Database"}, "ground_state": {"method": "r²SCAN", "program": "dft", "energy_above_hull_meV_per_atom": 22, "magnetic_order": "ferromagnetic"}, "notes_on_the_results": {"notes": ["Relaxing moves the nearest atoms: 7 B by 0.01 to 0.12 Å inwards.", "A learned potential (PET-OMat) gave DFT its first guess, and found no other low minimum by pushing the atoms around this vacancy.", "The remaining notes are on the crystal's structure and ground state.", "Another structure of this formula, one built by analogy with a form of W₃MnB₄, in space group Pmm2, lies 21 meV per atom below the crystal."]}, "run_times": {"this_property": ["The learned potential PET-OMat, relaxations of a supercell with a vacancy (95 atoms, 1 defect position): 28 s on 16 vCPUs (Intel Xeon).", "r²SCAN relaxation in a fixed cell, 2 runs (3×3×3 k-mesh, spin-polarised): 2.1 min (95 atoms, 5 steps) and 2.5 min (96 atoms, 4 steps) on 16 vCPUs.", "r²SCAN single point, 3 runs (spin-polarised): from 2.0 min (8 atoms, 2,304 k-points) to 7.1 min (95 atoms, 192 k-points) on 16 vCPUs, summing to 12 min.", "r²SCAN single point (8 atoms, 324 k-points, spin-polarised): 37 s on 4 vCPUs (Intel Xeon).", "Together these used 4.7 vCPU-hours.", "Its runs, timed or not, include those on the perfect crystal, but not any shared ones behind its element's energy."]}}